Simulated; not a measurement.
{"material": "amorphous Sc₀.₆Zr₀.₄O₁.₇ on 4H-SiC", "family": "amorphous insulators on GaN and silicon carbide", "design": {"channel": "4H-SiC", "host": "Sc", "guest": "Zr", "share": 0.4, "nitrogen": 0}, "what": "one periodic stack of amorphous Sc₀.₆Zr₀.₄O₁.₇ and 4H-SiC(0001), with two interfaces", "formula": "Sc22Zr15C120H24O75Si120", "method": "Quenched from the melt with the learned potential PET-MAD, and partly relaxed in r²SCAN with the channel's inner planes held. The barriers use this stack's line-up, HSE06 edges for the channel, and dielectric-dependent PBE0 edges for the vibrating glass. The channel is two mirrored halves, whose backs are capped with hydrogen and face each other across a gap.", "check_against_measurements": {"summary": "Barriers for holes were compared with 18 photoemission values from three groups, mostly of simple oxides on GaN. A change of insulator within one group's values was 0.63 eV off, against 1.03 eV for predicting no change, but among the metal oxides alone it was hardly better than predicting no change. Barriers for electrons failed the same check (1.6 eV off, no better than no change), and oxynitrides, the interface's own dipole and the other properties are unchecked.", "properties": {"barrier for holes": {"bar": "missed, with an error in a change of 0.63 eV, where 0.5 was allowed and predicting no change gives 1.03", "least_change_taken_as_resolved": "0.65 eV"}}, "failed": {"barrier for electrons": "an error in a change of 1.63 eV, against a bar of 0.50 and 1.60 for predicting no change"}}, "known_limit": "Against 12 measured cases on GaN and SiC, ten of this method's conduction edges were within about 0.8 eV, as often high as low. MgO's was about 3 eV too low, and that of an oxide of Al and Ti 1.5 eV too high. So a change in the barrier for electrons between insulators was no better than predicting none.", "caveats": ["By our own rule, a cell is partly crystallised if its cations' strongest Bragg peak is over half a perfect crystal's. Glassy ones have 0.15 to 0.4 of it, and some lie between.", "The hybrid's gaps of these glasses can miss those of real films by about 2 eV either way. Silica's is 9.9 eV against a measured 8.9 (Afanas'ev and Stesmans, 2000), and MgO's barriers on GaN are 2.3 eV for holes and 0.1 for electrons, against a measured 1.2 and 2.8 (Supardan and colleagues, 2019)."], "quench_ps": 14.1, "partly_crystallised": false, "strongest_bragg_peak_of_the_cations": 0.412, "barriers_ev": {"electrons": 0.217, "holes": 2.281}, "r2scan_gap_at_one_k_point_ev": 2.67, "largest_force_left_ev_angstrom": 0.095, "structure_from_learned_potential": {"lattice_angstrom": [[9.228, 5.328, 0.0], [-9.228, 5.328, 0.0], [0.0, 0.0, 43.873]], "sites_fractional": [["Si", 0.9986, 0.5036, 0.6253], ["Si", 0.1629, 0.8347, 0.6253], ["Si", 0.0032, 0.0061, 0.627], ["Si", 0.1665, 0.3365, 0.624], ["Si", 0.3327, 0.6715, 0.6259], ["Si", 0.3325, 0.1729, 0.6258], ["Si", 0.4992, 0.5023, 0.6233], ["Si", 0.6634, 0.8316, 0.6267], ["Si", 0.502, 0.0055, 0.6245], ["Si", 0.6661, 0.3386, 0.6243], ["Si", 0.8327, 0.6708, 0.623], ["Si", 0.8323, 0.1708, 0.6248], ["C", 0.1657, 0.6697, 0.611], ["C", 0.3319, 0.0035, 0.6121], ["C", 0.1669, 0.1702, 0.6103], ["C", 0.3327, 0.5041, 0.6106], ["C", 0.5007, 0.837, 0.611], ["C", 0.4982, 0.3353, 0.6101], ["C", 0.6652, 0.6691, 0.6101], ["C", 0.8322, 0.0009, 0.6127], ["C", 0.6669, 0.171, 0.61], ["C", 0.8334, 0.5036, 0.6099], ["C", 0.9999, 0.8384, 0.6104], ["C", 0.9997, 0.3368, 0.6108], ["Si", 0.1665, 0.6672, 0.5677], ["Si", 0.3328, 0.0005, 0.5679], ["Si", 0.1666, 0.167, 0.5674], ["Si", 0.3331, 0.5008, 0.5674], ["Si", 0.5004, 0.834, 0.5677], ["Si", 0.4993, 0.3332, 0.5672], ["Si", 0.6663, 0.6674, 0.5671], ["Si", 0.833, 0.9997, 0.5683], ["Si", 0.6668, 0.1672, 0.5672], ["Si", 0.8335, 0.5005, 0.5671], ["Si", 0.0003, 0.8346, 0.5674], ["Si", 0.9999, 0.334, 0.5674], ["C", 0.1667, 0.5, 0.553], ["C", 0.3333, 0.8333, 0.553], ["C", 0.1667, 1.0, 0.553], ["C", 0.3333, 0.3333, 0.553], ["C", 0.5, 0.6667, 0.553], ["C", 0.5, 0.1667, 0.553], ["C", 0.6667, 0.5, 0.553], ["C", 0.8333, 0.8333, 0.553], ["C", 0.6667, 1.0, 0.553], ["C", 0.8333, 0.3333, 0.553], ["C", 0.0, 0.6667, 0.553], ["C", 0.0, 0.1667, 0.553], ["Si", 0.1667, 0.5, 0.5098], ["Si", 0.3333, 0.8333, 0.5098], ["Si", 0.1667, 1.0, 0.5098], ["Si", 0.3333, 0.3333, 0.5098], ["Si", 0.5, 0.6667, 0.5098], ["Si", 0.5, 0.1667, 0.5098], ["Si", 0.6667, 0.5, 0.5098], ["Si", 0.8333, 0.8333, 0.5098], ["Si", 0.6667, 1.0, 0.5098], ["Si", 0.8333, 0.3333, 0.5098], ["Si", 0.0, 0.6667, 0.5098], ["Si", 0.0, 0.1667, 0.5098], ["C", 0.1667, 0.6667, 0.4955], ["C", 0.3333, 0.0, 0.4955], ["C", 0.1667, 0.1667, 0.4955], ["C", 0.3333, 0.5, 0.4955], ["C", 0.5, 0.8333, 0.4955], ["C", 0.5, 0.3333, 0.4955], ["C", 0.6667, 0.6667, 0.4955], ["C", 0.8333, 0.0, 0.4955], ["C", 0.6667, 0.1667, 0.4955], ["C", 0.8333, 0.5, 0.4955], ["C", 0.0, 0.8333, 0.4955], ["C", 0.0, 0.3333, 0.4955], ["Si", 0.1667, 0.6667, 0.4524], ["Si", 0.3333, 0.0, 0.4524], ["Si", 0.1667, 0.1667, 0.4524], ["Si", 0.3333, 0.5, 0.4524], ["Si", 0.5, 0.8333, 0.4524], ["Si", 0.5, 0.3333, 0.4524], ["Si", 0.6667, 0.6667, 0.4524], ["Si", 0.8333, 0.0, 0.4524], ["Si", 0.6667, 0.1667, 0.4524], ["Si", 0.8333, 0.5, 0.4524], ["Si", 0.0, 0.8333, 0.4524], ["Si", 0.0, 0.3333, 0.4524], ["C", 1.0, 0.5, 0.4382], ["C", 0.1667, 0.8333, 0.4382], ["C", 0.0, 0.0, 0.4382], ["C", 0.1667, 0.3333, 0.4382], ["C", 0.3333, 0.6667, 0.4382], ["C", 0.3333, 0.1667, 0.4382], ["C", 0.5, 0.5, 0.4382], ["C", 0.6667, 0.8333, 0.4382], ["C", 0.5, 1.0, 0.4382], ["C", 0.6667, 0.3333, 0.4382], ["C", 0.8333, 0.6667, 0.4382], ["C", 0.8333, 0.1667, 0.4382], ["Si", 1.0, 0.5, 0.3951], ["Si", 0.1667, 0.8333, 0.3951], ["Si", 0.0, 0.0, 0.3951], ["Si", 0.1667, 0.3333, 0.3951], ["Si", 0.3333, 0.6667, 0.3951], ["Si", 0.3333, 0.1667, 0.3951], ["Si", 0.5, 0.5, 0.3951], ["Si", 0.6667, 0.8333, 0.3951], ["Si", 0.5, 1.0, 0.3951], ["Si", 0.6667, 0.3333, 0.3951], ["Si", 0.8333, 0.6667, 0.3951], ["Si", 0.8333, 0.1667, 0.3951], ["C", 0.1667, 0.6667, 0.3807], ["C", 0.3333, 0.0, 0.3807], ["C", 0.1667, 0.1667, 0.3807], ["C", 0.3333, 0.5, 0.3807], ["C", 0.5, 0.8333, 0.3807], ["C", 0.5, 0.3333, 0.3807], ["C", 0.6667, 0.6667, 0.3807], ["C", 0.8333, 0.0, 0.3807], ["C", 0.6667, 0.1667, 0.3807], ["C", 0.8333, 0.5, 0.3807], ["C", 0.0, 0.8333, 0.3807], ["C", 0.0, 0.3333, 0.3807], ["H", 0.1667, 0.6667, 0.3563], ["H", 0.3333, 0.0, 0.3563], ["H", 0.1667, 0.1667, 0.3563], ["H", 0.3333, 0.5, 0.3563], ["H", 0.5, 0.8333, 0.3563], ["H", 0.5, 0.3333, 0.3563], ["H", 0.6667, 0.6667, 0.3563], ["H", 0.8333, 0.0, 0.3563], ["H", 0.6667, 0.1667, 0.3563], ["H", 0.8333, 0.5, 0.3563], ["H", 0.0, 0.8333, 0.3563], ["H", 0.0, 0.3333, 0.3563], ["Si", 0.9993, 0.496, 0.9994], ["Si", 0.1693, 0.8277, 0.9985], ["Si", 0.0, 0.9966, 0.0001], ["Si", 0.1669, 0.3291, 0.9987], ["Si", 0.3354, 0.6605, 0.9998], ["Si", 0.3332, 0.1642, 0.9981], ["Si", 0.5013, 0.4966, 0.9996], ["Si", 0.6696, 0.831, 0.9995], ["Si", 0.4992, 0.9997, 0.0], ["Si", 0.6681, 0.3311, 0.0012], ["Si", 0.8349, 0.6674, 0.0005], ["Si", 0.8318, 0.1601, 0.0013], ["C", 0.1676, 0.6617, 0.0138], ["C", 0.3322, 0.9979, 0.0135], ["C", 0.1675, 0.1641, 0.0135], ["C", 0.3331, 0.4948, 0.0142], ["C", 0.5012, 0.8319, 0.0132], ["C", 0.4995, 0.3291, 0.014], ["C", 0.6671, 0.6647, 0.0144], ["C", 0.8341, 0.9959, 0.015], ["C", 0.6666, 0.164, 0.015], ["C", 0.8346, 0.4995, 0.0142], ["C", 0.0035, 0.8317, 0.0139], ["C", 0.0001, 0.3299, 0.0137], ["Si", 0.1667, 0.6658, 0.057], ["Si", 0.3328, 0.9998, 0.0569], ["Si", 0.1672, 0.1665, 0.0569], ["Si", 0.333, 0.4989, 0.0571], ["Si", 0.5002, 0.8331, 0.0569], ["Si", 0.4994, 0.3323, 0.0571], ["Si", 0.6666, 0.6664, 0.0573], ["Si", 0.8335, 0.9991, 0.0576], ["Si", 0.6664, 0.1661, 0.0577], ["Si", 0.8337, 0.5002, 0.0574], ["Si", 0.001, 0.8332, 0.0571], ["Si", 0.0005, 0.3331, 0.0571], ["C", 0.1667, 0.5, 0.0716], ["C", 0.3333, 0.8333, 0.0716], ["C", 0.1667, 1.0, 0.0716], ["C", 0.3333, 0.3333, 0.0716], ["C", 0.5, 0.6667, 0.0716], ["C", 0.5, 0.1667, 0.0716], ["C", 0.6667, 0.5, 0.0716], ["C", 0.8333, 0.8333, 0.0716], ["C", 0.6667, 1.0, 0.0716], ["C", 0.8333, 0.3333, 0.0716], ["C", 0.0, 0.6667, 0.0716], ["C", 0.0, 0.1667, 0.0716], ["Si", 0.1667, 0.5, 0.1148], ["Si", 0.3333, 0.8333, 0.1148], ["Si", 0.1667, 1.0, 0.1148], ["Si", 0.3333, 0.3333, 0.1148], ["Si", 0.5, 0.6667, 0.1148], ["Si", 0.5, 0.1667, 0.1148], ["Si", 0.6667, 0.5, 0.1148], ["Si", 0.8333, 0.8333, 0.1148], ["Si", 0.6667, 1.0, 0.1148], ["Si", 0.8333, 0.3333, 0.1148], ["Si", 0.0, 0.6667, 0.1148], ["Si", 0.0, 0.1667, 0.1148], ["C", 0.1667, 0.6667, 0.1292], ["C", 0.3333, 0.0, 0.1292], ["C", 0.1667, 0.1667, 0.1292], ["C", 0.3333, 0.5, 0.1292], ["C", 0.5, 0.8333, 0.1292], ["C", 0.5, 0.3333, 0.1292], ["C", 0.6667, 0.6667, 0.1292], ["C", 0.8333, 0.0, 0.1292], ["C", 0.6667, 0.1667, 0.1292], ["C", 0.8333, 0.5, 0.1292], ["C", 0.0, 0.8333, 0.1292], ["C", 0.0, 0.3333, 0.1292], ["Si", 0.1667, 0.6667, 0.1722], ["Si", 0.3333, 0.0, 0.1722], ["Si", 0.1667, 0.1667, 0.1722], ["Si", 0.3333, 0.5, 0.1722], ["Si", 0.5, 0.8333, 0.1722], ["Si", 0.5, 0.3333, 0.1722], ["Si", 0.6667, 0.6667, 0.1722], ["Si", 0.8333, 0.0, 0.1722], ["Si", 0.6667, 0.1667, 0.1722], ["Si", 0.8333, 0.5, 0.1722], ["Si", 0.0, 0.8333, 0.1722], ["Si", 0.0, 0.3333, 0.1722], ["C", 1.0, 0.5, 0.1864], ["C", 0.1667, 0.8333, 0.1864], ["C", 0.0, 0.0, 0.1864], ["C", 0.1667, 0.3333, 0.1864], ["C", 0.3333, 0.6667, 0.1864], ["C", 0.3333, 0.1667, 0.1864], ["C", 0.5, 0.5, 0.1864], ["C", 0.6667, 0.8333, 0.1864], ["C", 0.5, 1.0, 0.1864], ["C", 0.6667, 0.3333, 0.1864], ["C", 0.8333, 0.6667, 0.1864], ["C", 0.8333, 0.1667, 0.1864], ["Si", 1.0, 0.5, 0.2296], ["Si", 0.1667, 0.8333, 0.2296], ["Si", 0.0, 0.0, 0.2296], ["Si", 0.1667, 0.3333, 0.2296], ["Si", 0.3333, 0.6667, 0.2296], ["Si", 0.3333, 0.1667, 0.2296], ["Si", 0.5, 0.5, 0.2296], ["Si", 0.6667, 0.8333, 0.2296], ["Si", 0.5, 1.0, 0.2296], ["Si", 0.6667, 0.3333, 0.2296], ["Si", 0.8333, 0.6667, 0.2296], ["Si", 0.8333, 0.1667, 0.2296], ["C", 0.1667, 0.6667, 0.2439], ["C", 0.3333, 0.0, 0.2439], ["C", 0.1667, 0.1667, 0.2439], ["C", 0.3333, 0.5, 0.2439], ["C", 0.5, 0.8333, 0.2439], ["C", 0.5, 0.3333, 0.2439], ["C", 0.6667, 0.6667, 0.2439], ["C", 0.8333, 0.0, 0.2439], ["C", 0.6667, 0.1667, 0.2439], ["C", 0.8333, 0.5, 0.2439], ["C", 0.0, 0.8333, 0.2439], ["C", 0.0, 0.3333, 0.2439], ["H", 0.1667, 0.6667, 0.2683], ["H", 0.3333, 0.0, 0.2683], ["H", 0.1667, 0.1667, 0.2683], ["H", 0.3333, 0.5, 0.2683], ["H", 0.5, 0.8333, 0.2683], ["H", 0.5, 0.3333, 0.2683], ["H", 0.6667, 0.6667, 0.2683], ["H", 0.8333, 0.0, 0.2683], ["H", 0.6667, 0.1667, 0.2683], ["H", 0.8333, 0.5, 0.2683], ["H", 0.0, 0.8333, 0.2683], ["H", 0.0, 0.3333, 0.2683], ["O", 0.0651, 0.5013, 0.8501], ["Sc", 0.6261, 0.9593, 0.9343], ["O", 0.4322, 0.8331, 0.9079], ["O", 0.9885, 0.1169, 0.7262], ["O", 0.3949, 0.8585, 0.8402], ["Zr", 0.9149, 0.1277, 0.8091], ["O", 0.7631, 0.9755, 0.7783], ["O", 0.1796, 0.8131, 0.9617], ["O", 0.6458, 0.8061, 0.6647], ["Zr", 0.6781, 0.3461, 0.8121], ["O", 0.9293, 0.948, 0.8318], ["O", 0.7848, 0.5577, 0.7137], ["Zr", 0.9799, 0.6576, 0.6903], ["O", 0.3398, 0.6845, 0.6627], ["Sc", 0.2755, 0.9138, 0.8685], ["O", 0.5109, 0.599, 0.8996], ["O", 0.0125, 0.2968, 0.7788], ["Sc", 0.5302, 0.7616, 0.8737], ["Sc", 0.364, 0.4907, 0.932], ["O", 0.8746, 0.3022, 0.723], ["O", 0.0006, 0.8472, 0.7166], ["O", 0.4991, 0.4986, 0.6612], ["Zr", 0.267, 0.8032, 0.748], ["O", 0.3379, 0.5831, 0.8482], ["Sc", 0.1712, 0.0008, 0.6922], ["O", 0.2424, 0.0457, 0.8418], ["O", 0.2318, 0.9323, 0.7759], ["Zr", 0.5133, 0.1837, 0.9305], ["O", 0.3164, 0.95, 0.7159], ["O", 0.4921, 0.5023, 0.7191], ["O", 0.6835, 0.8393, 0.9621], ["O", 0.9982, 0.2156, 0.9059], ["Sc", 0.4124, 0.1239, 0.7525], ["O", 0.2836, 0.195, 0.7258], ["Sc", 0.9613, 0.6014, 0.871], ["O", 0.5009, 0.4942, 0.9629], ["O", 0.1657, 0.3211, 0.9609], ["Zr", 0.2186, 0.6608, 0.8245], ["O", 0.8332, 0.4609, 0.7778], ["O", 0.7236, 0.8943, 0.9021], ["O", 0.1434, 0.8301, 0.6633], ["Sc", 0.0022, 0.4567, 0.7551], ["O", 0.8336, 0.1844, 0.6623], ["Sc", 0.8477, 0.8318, 0.931], ["O", 0.245, 0.3175, 0.8395], ["Zr", 0.4304, 0.489, 0.8206], ["O", 0.5985, 0.21, 0.7298], ["Zr", 0.706, 0.1139, 0.749], ["Zr", 0.1441, 0.3807, 0.8715], ["Sc", 0.7826, 0.5083, 0.9343], ["O", 0.4968, 0.9822, 0.7672], ["O", 0.9594, 0.2101, 0.8503], ["O", 0.5042, 0.7289, 0.7962], ["Zr", 0.1681, 0.2598, 0.7557], ["O", 0.9877, 0.4871, 0.9617], ["O", 0.8225, 0.6609, 0.9011], ["Sc", 0.6696, 0.1972, 0.6872], ["O", 0.3335, 0.1634, 0.9599], ["O", 0.1379, 0.7541, 0.8955], ["Sc", 0.9939, 0.2505, 0.6939], ["O", 0.2733, 0.3074, 0.9012], ["O", 0.1032, 0.7596, 0.8356], ["O", 0.0242, 0.0209, 0.6638], ["O", 0.8367, 0.6766, 0.963], ["O", 0.0776, 0.636, 0.7285], ["Sc", 0.5597, 0.9463, 0.8094], ["Sc", 0.9074, 0.9269, 0.7457], ["O", 0.3397, 0.6497, 0.9624], ["O", 0.8221, 0.1473, 0.9641], ["O", 0.1925, 0.5145, 0.9105], ["O", 0.1698, 0.3366, 0.6619], ["O", 0.0125, 0.9778, 0.9033], ["O", 0.0626, 0.079, 0.7823], ["O", 0.6142, 0.6554, 0.8446], ["Sc", 0.732, 0.7909, 0.8116], ["O", 0.3351, 0.4411, 0.7772], ["Sc", 0.668, 0.6423, 0.6905], ["O", 0.6927, 0.9351, 0.8402], ["Sc", 0.6414, 0.5308, 0.8767], ["O", 0.9954, 0.9925, 0.9626], ["O", 0.5154, 0.0153, 0.6622], ["Sc", 0.4915, 0.8435, 0.6875], ["O", 0.9945, 0.5131, 0.6627], ["Zr", 0.7793, 0.6018, 0.7581], ["O", 0.5015, 0.0118, 0.9624], ["O", 0.8937, 0.4509, 0.9056], ["Sc", 0.1385, 0.145, 0.9319], ["Sc", 0.0966, 0.9267, 0.8096], ["O", 0.3277, 0.1851, 0.664], ["O", 0.8293, 0.6728, 0.6606], ["Sc", 0.3374, 0.2232, 0.8662], ["Zr", 0.9099, 0.3039, 0.9311], ["O", 0.6629, 0.3389, 0.6611], ["O", 0.1841, 0.621, 0.7805], ["O", 0.1867, 0.389, 0.7194], ["O", 0.702, 0.7442, 0.736], ["O", 0.8991, 0.7847, 0.7815], ["O", 0.5035, 0.2613, 0.7871], ["O", 0.6723, 0.3313, 0.9637], ["O", 0.5113, 0.3693, 0.8431], ["O", 0.3699, 0.0893, 0.8964], ["Zr", 0.3356, 0.3575, 0.6912], ["Zr", 0.4849, 0.6316, 0.7537], ["O", 0.6661, 0.0079, 0.7121], ["O", 0.7836, 0.5026, 0.8449], ["O", 0.4085, 0.7357, 0.7295], ["O", 0.6874, 0.1593, 0.9166], ["Zr", 0.2362, 0.7112, 0.9294], ["Sc", 0.8908, 0.0206, 0.8745], ["O", 0.7218, 0.1788, 0.8064], ["O", 0.6202, 0.5663, 0.7871], ["O", 0.5929, 0.3765, 0.9097]]}, "structure_after_r2scan": {"lattice_angstrom": [[9.228, 5.328, 0.0], [-9.228, 5.328, 0.0], [0.0, 0.0, 43.873]], "sites_fractional": [["Si", 0.9979, 0.5022, 0.6251], ["Si", 0.1615, 0.8327, 0.6251], ["Si", 0.0021, 0.0042, 0.6264], ["Si", 0.1655, 0.3346, 0.6235], ["Si", 0.3322, 0.6701, 0.6257], ["Si", 0.3316, 0.171, 0.6252], ["Si", 0.4987, 0.5008, 0.6229], ["Si", 0.6629, 0.8307, 0.6265], ["Si", 0.5011, 0.004, 0.6247], ["Si", 0.6651, 0.3362, 0.6244], ["Si", 0.8318, 0.6689, 0.6228], ["Si", 0.8311, 0.1692, 0.6249], ["C", 0.1651, 0.6682, 0.6109], ["C", 0.3312, 0.0016, 0.6122], ["C", 0.1661, 0.1687, 0.6099], ["C", 0.3321, 0.5028, 0.6105], ["C", 0.5001, 0.836, 0.6109], ["C", 0.4981, 0.334, 0.61], ["C", 0.6648, 0.6681, 0.61], ["C", 0.8314, 0.0001, 0.6126], ["C", 0.666, 0.1693, 0.6101], ["C", 0.8324, 0.5018, 0.61], ["C", 0.9988, 0.8364, 0.6102], ["C", 0.9987, 0.3353, 0.6108], ["Si", 0.1663, 0.6669, 0.5676], ["Si", 0.3327, 0.0001, 0.5679], ["Si", 0.1665, 0.1667, 0.5673], ["Si", 0.333, 0.5006, 0.5673], ["Si", 0.5004, 0.8339, 0.5677], ["Si", 0.4993, 0.333, 0.5671], ["Si", 0.6663, 0.6672, 0.567], ["Si", 0.8327, 0.9995, 0.5682], ["Si", 0.6666, 0.1669, 0.5673], ["Si", 0.8333, 0.5001, 0.5672], ["Si", 0.0, 0.8342, 0.5674], ["Si", 0.9996, 0.3337, 0.5674], ["C", 0.1667, 0.5, 0.553], ["C", 0.3333, 0.8333, 0.553], ["C", 0.1667, 1.0, 0.553], ["C", 0.3333, 0.3333, 0.553], ["C", 0.5, 0.6667, 0.553], ["C", 0.5, 0.1667, 0.553], ["C", 0.6667, 0.5, 0.553], ["C", 0.8333, 0.8333, 0.553], ["C", 0.6667, 1.0, 0.553], ["C", 0.8333, 0.3333, 0.553], ["C", 0.0, 0.6667, 0.553], ["C", 0.0, 0.1667, 0.553], ["Si", 0.1667, 0.5, 0.5098], ["Si", 0.3333, 0.8333, 0.5098], ["Si", 0.1667, 1.0, 0.5098], ["Si", 0.3333, 0.3333, 0.5098], ["Si", 0.5, 0.6667, 0.5098], ["Si", 0.5, 0.1667, 0.5098], ["Si", 0.6667, 0.5, 0.5098], ["Si", 0.8333, 0.8333, 0.5098], ["Si", 0.6667, 1.0, 0.5098], ["Si", 0.8333, 0.3333, 0.5098], ["Si", 0.0, 0.6667, 0.5098], ["Si", 0.0, 0.1667, 0.5098], ["C", 0.1667, 0.6667, 0.4955], ["C", 0.3333, 0.0, 0.4955], ["C", 0.1667, 0.1667, 0.4955], ["C", 0.3333, 0.5, 0.4955], ["C", 0.5, 0.8333, 0.4955], ["C", 0.5, 0.3333, 0.4955], ["C", 0.6667, 0.6667, 0.4955], ["C", 0.8333, 0.0, 0.4955], ["C", 0.6667, 0.1667, 0.4955], ["C", 0.8333, 0.5, 0.4955], ["C", 0.0, 0.8333, 0.4955], ["C", 0.0, 0.3333, 0.4955], ["Si", 0.1667, 0.6667, 0.4524], ["Si", 0.3333, 0.0, 0.4524], ["Si", 0.1667, 0.1667, 0.4524], ["Si", 0.3333, 0.5, 0.4524], ["Si", 0.5, 0.8333, 0.4524], ["Si", 0.5, 0.3333, 0.4524], ["Si", 0.6667, 0.6667, 0.4524], ["Si", 0.8333, 0.0, 0.4524], ["Si", 0.6667, 0.1667, 0.4524], ["Si", 0.8333, 0.5, 0.4524], ["Si", 0.0, 0.8333, 0.4524], ["Si", 0.0, 0.3333, 0.4524], ["C", 1.0, 0.5, 0.4382], ["C", 0.1667, 0.8333, 0.4382], ["C", 0.0, 0.0, 0.4382], ["C", 0.1667, 0.3333, 0.4382], ["C", 0.3333, 0.6667, 0.4382], ["C", 0.3333, 0.1667, 0.4382], ["C", 0.5, 0.5, 0.4382], ["C", 0.6667, 0.8333, 0.4382], ["C", 0.5, 1.0, 0.4382], ["C", 0.6667, 0.3333, 0.4382], ["C", 0.8333, 0.6667, 0.4382], ["C", 0.8333, 0.1667, 0.4382], ["Si", 1.0, 0.5, 0.3951], ["Si", 0.1667, 0.8333, 0.3951], ["Si", 0.0, 0.0, 0.3951], ["Si", 0.1667, 0.3333, 0.3951], ["Si", 0.3333, 0.6667, 0.3951], ["Si", 0.3333, 0.1667, 0.3951], ["Si", 0.5, 0.5, 0.3951], ["Si", 0.6667, 0.8333, 0.3951], ["Si", 0.5, 1.0, 0.3951], ["Si", 0.6667, 0.3333, 0.3951], ["Si", 0.8333, 0.6667, 0.3951], ["Si", 0.8333, 0.1667, 0.3951], ["C", 0.1667, 0.6667, 0.3807], ["C", 0.3333, 0.0, 0.3807], ["C", 0.1667, 0.1667, 0.3807], ["C", 0.3333, 0.5, 0.3807], ["C", 0.5, 0.8333, 0.3807], ["C", 0.5, 0.3333, 0.3807], ["C", 0.6667, 0.6667, 0.3807], ["C", 0.8333, 0.0, 0.3807], ["C", 0.6667, 0.1667, 0.3807], ["C", 0.8333, 0.5, 0.3807], ["C", 0.0, 0.8333, 0.3807], ["C", 0.0, 0.3333, 0.3807], ["H", 0.1667, 0.6667, 0.3563], ["H", 0.3333, 0.0, 0.3563], ["H", 0.1667, 0.1667, 0.3563], ["H", 0.3333, 0.5, 0.3563], ["H", 0.5, 0.8333, 0.3563], ["H", 0.5, 0.3333, 0.3563], ["H", 0.6667, 0.6667, 0.3563], ["H", 0.8333, 0.0, 0.3563], ["H", 0.6667, 0.1667, 0.3563], ["H", 0.8333, 0.5, 0.3563], ["H", 0.0, 0.8333, 0.3563], ["H", 0.0, 0.3333, 0.3563], ["Si", 0.0029, 0.4973, 0.9991], ["Si", 0.1686, 0.8292, 0.9994], ["Si", 0.9989, 0.9962, 0.0], ["Si", 0.1684, 0.3302, 0.9993], ["Si", 0.3362, 0.6636, 0.999], ["Si", 0.3327, 0.164, 0.9996], ["Si", 0.5045, 0.4987, 0.9987], ["Si", 0.6684, 0.8331, 0.9997], ["Si", 0.4978, 0.9997, 0.0008], ["Si", 0.6687, 0.3295, 0.0005], ["Si", 0.8354, 0.669, 0.0002], ["Si", 0.8352, 0.1627, 0.0017], ["C", 0.169, 0.663, 0.0139], ["C", 0.3318, 0.9981, 0.0145], ["C", 0.1665, 0.1639, 0.0138], ["C", 0.3362, 0.4977, 0.0132], ["C", 0.5005, 0.8324, 0.0134], ["C", 0.5018, 0.3312, 0.0136], ["C", 0.6676, 0.6662, 0.0141], ["C", 0.8339, 0.9966, 0.015], ["C", 0.6676, 0.1642, 0.0148], ["C", 0.8353, 0.4995, 0.0131], ["C", 0.0028, 0.832, 0.014], ["C", 0.0024, 0.3319, 0.0142], ["Si", 0.1671, 0.6657, 0.057], ["Si", 0.3326, 0.9996, 0.0573], ["Si", 0.1664, 0.166, 0.0571], ["Si", 0.3338, 0.4996, 0.0568], ["Si", 0.4998, 0.8329, 0.057], ["Si", 0.5002, 0.333, 0.057], ["Si", 0.6665, 0.6666, 0.0571], ["Si", 0.8333, 0.999, 0.0576], ["Si", 0.6665, 0.1662, 0.0576], ["Si", 0.8338, 0.5, 0.0569], ["Si", 0.0006, 0.8332, 0.0572], ["Si", 0.001, 0.3335, 0.0572], ["C", 0.1667, 0.5, 0.0716], ["C", 0.3333, 0.8333, 0.0716], ["C", 0.1667, 1.0, 0.0716], ["C", 0.3333, 0.3333, 0.0716], ["C", 0.5, 0.6667, 0.0716], ["C", 0.5, 0.1667, 0.0716], ["C", 0.6667, 0.5, 0.0716], ["C", 0.8333, 0.8333, 0.0716], ["C", 0.6667, 1.0, 0.0716], ["C", 0.8333, 0.3333, 0.0716], ["C", 0.0, 0.6667, 0.0716], ["C", 0.0, 0.1667, 0.0716], ["Si", 0.1667, 0.5, 0.1148], ["Si", 0.3333, 0.8333, 0.1148], ["Si", 0.1667, 1.0, 0.1148], ["Si", 0.3333, 0.3333, 0.1148], ["Si", 0.5, 0.6667, 0.1148], ["Si", 0.5, 0.1667, 0.1148], ["Si", 0.6667, 0.5, 0.1148], ["Si", 0.8333, 0.8333, 0.1148], ["Si", 0.6667, 1.0, 0.1148], ["Si", 0.8333, 0.3333, 0.1148], ["Si", 0.0, 0.6667, 0.1148], ["Si", 0.0, 0.1667, 0.1148], ["C", 0.1667, 0.6667, 0.1292], ["C", 0.3333, 0.0, 0.1292], ["C", 0.1667, 0.1667, 0.1292], ["C", 0.3333, 0.5, 0.1292], ["C", 0.5, 0.8333, 0.1292], ["C", 0.5, 0.3333, 0.1292], ["C", 0.6667, 0.6667, 0.1292], ["C", 0.8333, 0.0, 0.1292], ["C", 0.6667, 0.1667, 0.1292], ["C", 0.8333, 0.5, 0.1292], ["C", 0.0, 0.8333, 0.1292], ["C", 0.0, 0.3333, 0.1292], ["Si", 0.1667, 0.6667, 0.1722], ["Si", 0.3333, 0.0, 0.1722], ["Si", 0.1667, 0.1667, 0.1722], ["Si", 0.3333, 0.5, 0.1722], ["Si", 0.5, 0.8333, 0.1722], ["Si", 0.5, 0.3333, 0.1722], ["Si", 0.6667, 0.6667, 0.1722], ["Si", 0.8333, 0.0, 0.1722], ["Si", 0.6667, 0.1667, 0.1722], ["Si", 0.8333, 0.5, 0.1722], ["Si", 0.0, 0.8333, 0.1722], ["Si", 0.0, 0.3333, 0.1722], ["C", 1.0, 0.5, 0.1864], ["C", 0.1667, 0.8333, 0.1864], ["C", 0.0, 0.0, 0.1864], ["C", 0.1667, 0.3333, 0.1864], ["C", 0.3333, 0.6667, 0.1864], ["C", 0.3333, 0.1667, 0.1864], ["C", 0.5, 0.5, 0.1864], ["C", 0.6667, 0.8333, 0.1864], ["C", 0.5, 1.0, 0.1864], ["C", 0.6667, 0.3333, 0.1864], ["C", 0.8333, 0.6667, 0.1864], ["C", 0.8333, 0.1667, 0.1864], ["Si", 1.0, 0.5, 0.2296], ["Si", 0.1667, 0.8333, 0.2296], ["Si", 0.0, 0.0, 0.2296], ["Si", 0.1667, 0.3333, 0.2296], ["Si", 0.3333, 0.6667, 0.2296], ["Si", 0.3333, 0.1667, 0.2296], ["Si", 0.5, 0.5, 0.2296], ["Si", 0.6667, 0.8333, 0.2296], ["Si", 0.5, 1.0, 0.2296], ["Si", 0.6667, 0.3333, 0.2296], ["Si", 0.8333, 0.6667, 0.2296], ["Si", 0.8333, 0.1667, 0.2296], ["C", 0.1667, 0.6667, 0.2439], ["C", 0.3333, 0.0, 0.2439], ["C", 0.1667, 0.1667, 0.2439], ["C", 0.3333, 0.5, 0.2439], ["C", 0.5, 0.8333, 0.2439], ["C", 0.5, 0.3333, 0.2439], ["C", 0.6667, 0.6667, 0.2439], ["C", 0.8333, 0.0, 0.2439], ["C", 0.6667, 0.1667, 0.2439], ["C", 0.8333, 0.5, 0.2439], ["C", 0.0, 0.8333, 0.2439], ["C", 0.0, 0.3333, 0.2439], ["H", 0.1667, 0.6667, 0.2683], ["H", 0.3333, 0.0, 0.2683], ["H", 0.1667, 0.1667, 0.2683], ["H", 0.3333, 0.5, 0.2683], ["H", 0.5, 0.8333, 0.2683], ["H", 0.5, 0.3333, 0.2683], ["H", 0.6667, 0.6667, 0.2683], ["H", 0.8333, 0.0, 0.2683], ["H", 0.6667, 0.1667, 0.2683], ["H", 0.8333, 0.5, 0.2683], ["H", 0.0, 0.8333, 0.2683], ["H", 0.0, 0.3333, 0.2683], ["O", 0.0347, 0.4908, 0.8536], ["Sc", 0.5656, 0.9129, 0.9331], ["O", 0.3872, 0.8143, 0.9049], ["O", 0.9867, 0.1157, 0.7257], ["O", 0.3686, 0.8339, 0.8403], ["Zr", 0.9415, 0.1289, 0.8087], ["O", 0.772, 0.9913, 0.7806], ["O", 0.1729, 0.8137, 0.9626], ["O", 0.6454, 0.8061, 0.6645], ["Zr", 0.644, 0.3408, 0.8108], ["O", 0.9145, 0.9436, 0.8322], ["O", 0.7814, 0.5574, 0.7136], ["Zr", 0.9771, 0.6537, 0.6901], ["O", 0.3394, 0.6824, 0.6625], ["Sc", 0.2591, 0.8905, 0.8728], ["O", 0.4776, 0.5817, 0.8977], ["O", 0.0116, 0.2941, 0.7776], ["Sc", 0.4935, 0.7442, 0.8716], ["Sc", 0.3467, 0.4803, 0.9322], ["O", 0.8663, 0.2961, 0.7231], ["O", 0.996, 0.846, 0.7164], ["O", 0.4989, 0.4977, 0.6608], ["Zr", 0.2596, 0.7935, 0.7486], ["O", 0.3041, 0.5577, 0.8452], ["Sc", 0.1669, 0.9979, 0.6914], ["O", 0.2311, 0.0243, 0.843], ["O", 0.2207, 0.9169, 0.7774], ["Zr", 0.4789, 0.1646, 0.9316], ["O", 0.3032, 0.9401, 0.7167], ["O", 0.4904, 0.5005, 0.7184], ["O", 0.6717, 0.8392, 0.962], ["O", 0.9592, 0.2197, 0.9058], ["Sc", 0.3975, 0.113, 0.7527], ["O", 0.28, 0.1897, 0.7243], ["Sc", 0.9265, 0.592, 0.8731], ["O", 0.514, 0.4989, 0.9612], ["O", 0.175, 0.3255, 0.9617], ["Zr", 0.183, 0.6439, 0.8257], ["O", 0.815, 0.4516, 0.7775], ["O", 0.6827, 0.8746, 0.9019], ["O", 0.1413, 0.8263, 0.6631], ["Sc", 0.9865, 0.4501, 0.7561], ["O", 0.8307, 0.1819, 0.6625], ["Sc", 0.826, 0.8303, 0.9312], ["O", 0.2059, 0.2883, 0.8372], ["Zr", 0.4003, 0.4639, 0.8194], ["O", 0.5887, 0.205, 0.7312], ["Zr", 0.6947, 0.1086, 0.7509], ["Zr", 0.1172, 0.3677, 0.8717], ["Sc", 0.7137, 0.5039, 0.9359], ["O", 0.4838, 0.9708, 0.7668], ["O", 0.93, 0.2009, 0.8493], ["O", 0.5129, 0.7419, 0.7927], ["Zr", 0.1671, 0.2579, 0.7536], ["O", 0.0067, 0.493, 0.9613], ["O", 0.7799, 0.6545, 0.901], ["Sc", 0.6672, 0.1953, 0.6886], ["O", 0.3357, 0.1645, 0.9621], ["O", 0.1031, 0.7384, 0.8983], ["Sc", 0.9916, 0.2518, 0.6938], ["O", 0.2366, 0.2888, 0.9004], ["O", 0.072, 0.744, 0.8375], ["O", 0.0222, 0.0166, 0.6632], ["O", 0.8312, 0.6778, 0.9626], ["O", 0.0685, 0.6274, 0.7286], ["Sc", 0.5407, 0.9435, 0.8109], ["Sc", 0.9039, 0.9242, 0.7452], ["O", 0.3408, 0.6589, 0.9607], ["O", 0.8381, 0.1604, 0.9648], ["O", 0.1818, 0.5049, 0.9094], ["O", 0.1681, 0.3334, 0.6613], ["O", 0.9728, 0.9787, 0.9024], ["O", 0.074, 0.077, 0.7815], ["O", 0.5803, 0.6357, 0.8425], ["Sc", 0.7133, 0.7841, 0.812], ["O", 0.3228, 0.4431, 0.7759], ["Sc", 0.6666, 0.6415, 0.6901], ["O", 0.66, 0.9119, 0.8422], ["Sc", 0.6077, 0.5153, 0.8753], ["O", 0.9874, 0.9894, 0.9626], ["O", 0.5146, 0.0129, 0.6625], ["Sc", 0.4888, 0.8403, 0.6876], ["O", 0.9927, 0.5101, 0.6627], ["Zr", 0.771, 0.599, 0.7581], ["O", 0.4917, 0.0077, 0.9634], ["O", 0.8535, 0.4578, 0.9101], ["Sc", 0.0832, 0.151, 0.931], ["Sc", 0.0862, 0.9145, 0.8106], ["O", 0.3267, 0.1819, 0.6633], ["O", 0.8282, 0.6702, 0.6604], ["Sc", 0.3054, 0.1997, 0.8671], ["Zr", 0.8459, 0.2878, 0.9307], ["O", 0.661, 0.3342, 0.6613], ["O", 0.1651, 0.6116, 0.7814], ["O", 0.1871, 0.3858, 0.7177], ["O", 0.6982, 0.7441, 0.7357], ["O", 0.8872, 0.782, 0.7818], ["O", 0.4631, 0.2571, 0.7863], ["O", 0.6738, 0.3235, 0.962], ["O", 0.4778, 0.3486, 0.8433], ["O", 0.3397, 0.0705, 0.8978], ["Zr", 0.3358, 0.3552, 0.6899], ["Zr", 0.4803, 0.6295, 0.7531], ["O", 0.6594, 0.0046, 0.7136], ["O", 0.7532, 0.49, 0.8454], ["O", 0.3993, 0.7278, 0.7288], ["O", 0.6478, 0.1296, 0.9159], ["Zr", 0.1771, 0.6705, 0.9328], ["Sc", 0.8442, 0.0103, 0.8737], ["O", 0.6716, 0.1699, 0.8067], ["O", 0.608, 0.554, 0.7867], ["O", 0.5462, 0.3559, 0.9091]]}, "definitions": "The barrier for holes is the channel's valence edge less the insulator's, and that for electrons is the insulator's conduction edge less the channel's. By our own rule, the glass's valence edge passes over one filled level for every 20 anions, which in oxides usually puts it 0.2 to 0.7 eV under the highest, and with nitrogen can put it further. Its conduction edge passes over up to as many empty levels that are spread over fewer than ten atoms.", "run_times": ["r²SCAN and HSE06 on the channel's crystal (8 atoms): 8 s on 16 vCPUs (Intel Xeon).", "melt, quench and vibrations of the glass with PET-MAD, 6 runs (108 atoms): 1,836 to 2,384 s each on 4 vCPUs (AMD EPYC).", "r²SCAN relaxation of the glass in the DFT code, 6 runs (108 atoms): 117 to 609 s each on 16 vCPUs (AMD EPYC, Intel Xeon).", "levels of the glass in the DFT code, once with HSE06 and twice with dielectric-dependent PBE0, 6 runs (108 atoms): 247 to 283 s each on 16 vCPUs (AMD EPYC).", "melt and quench of the insulator on the channel with PET-MAD, 10 runs (280 atoms): 888 to 2,321 s each on 16 vCPUs (AMD EPYC, Intel Xeon).", "r²SCAN relaxation of the stack in the DFT code, 10 runs (376 atoms): 186 to 505 s each on 16 vCPUs (AMD EPYC, Intel Xeon)."]}